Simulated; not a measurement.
{"formula": "Sn", "space_group": "Pm-3m", "property": "orbital make-up of the electronic states", "method": {"name": "r²SCAN, with Löwdin's projections of the states", "program": "our DFT code", "known_error": "In our tests on 61 crystals, our DFT code and VASP agreed within 0.05 eV on a centre and 1 point on a share nine times in ten, but another choice of orbitals often changes a share by 10 to 60% of itself, and typically moves a centre by 0.1 eV, or by 0.3 for an early metal's d and 0.7 for a metal's p."}, "notes": ["Our DFT code projects the states on free atoms' orbitals, made orthogonal by Löwdin's method, and our own script averages over energy, so counts and shares are approximate.", "A shell's centre is the mean energy of the middle 80% of its filled states, over all its element's atoms, and its marks are the means around their 10% and 90% points. Its count includes its share of the bonds, so a formally empty shell has one too.", "Energies are from the Fermi level, and states are counted down to −17 eV. A shell may have gaps between its marks, so its centre is a mean and needn't be a level. Weight in a distant band can pull a mark far out, and the centre too.", "Densities of states are of both spins, and are converged to about 5%, except beside narrow peaks and in dips. Those at the Fermi level are averaged over about 0.1 eV, so beside a steep edge they take in its tail.", "The rest of the states lies in shells that aren't named, such as most elements' outer s, or in no orbital, as between the atoms.", "These states are calculated without spin–orbit coupling, which would split Sn 5p.", "The remaining notes are on the crystal's structure and ground state.", "r²SCAN puts grey tin, the reference for Sn, about 0.1 eV per atom too far below white tin, the metal (against the real difference in Mehl et al., arXiv:2010.07168). So a metal's formation energy can be about 0.1 eV too high for each Sn atom, as our fit to measured intermetallics also finds, with a wide scatter. That changes its energy above the hull only where elemental Sn is a competing phase."], "caution": "The crystal's structure or ground state is in some doubt; see the notes after the results.", "values": {"filled_shells": {"Sn 5s": {"electrons_per_atom": 1.5, "centre_eV": -7.01, "lower_mark_eV": -9.9, "upper_mark_eV": -2.7}, "Sn 5p": {"electrons_per_atom": 2.5, "centre_eV": -2.98, "lower_mark_eV": -8.0, "upper_mark_eV": -0.5}}, "states_at_the_fermi_level_per_eV_per_atom": 0.55, "mean_states_per_eV_per_atom_in_ranges_from_the_fermi_level": {"−1.5 to 0 eV": 0.55, "−0.3 to 0 eV": 0.54, "0 to 0.3 eV": 0.53, "0 to 1.5 eV": 0.49}, "shares_at_the_fermi_level_percent": {"Sn 5p": 85, "Sn 5s": 13, "the rest": 2}, "states_at_the_fermi_level_per_eV_per_atom_of_its_element": {"Sn 5s": 0.072, "Sn 5p": 0.46}}, "structure": {"cell": {"a": 3.056}, "sites": [["Sn", "1a", 0, 0, 0]], "relaxed_in": "r²SCAN", "starting_structure": "a calculated one from the Open Quantum Materials Database"}, "ground_state": {"method": "r²SCAN", "program": "our DFT code", "energy_above_hull_meV_per_atom": 142, "magnetic_order": "none"}, "notes_on_the_results": {"notes": ["Within 1.5 eV of the Fermi level the density of states, per eV and atom and averaged over about 0.1 eV, is highest (0.57) at the lower end of that range. Within 1.5 eV of the Fermi level it is lowest (0.43) at the upper end of that range.", "The remaining notes are on the crystal's structure and ground state.", "Another structure of this formula, a measured one (COD 9008568) in space group Fd-3m, lies 142 meV per atom below the crystal."]}, "run_times": {"this_property": ["Our DFT code, r²SCAN single point with density of states (1 atom, 12×12×12 k-mesh, 21×21×21 k-mesh for the density of states): 3 s on 4 vCPUs (AMD EPYC)."]}}